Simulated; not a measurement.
{"formula": "Cu3Mn2O8", "space_group": "P-1", "property": "relaxed structure and formation energy", "method": {"name": "r²SCAN+U (U = 1.7 eV on Mn)", "program": "dft", "known_error": "On oxides and halides with a U in our tests, it missed measured formation enthalpies by 0.03 eV per atom and volumes by 1% on average. Its competing phases and elements may have used any of our builds. Put on one zero, their energies agreed within 0.13 meV per atom in nine of ten, but about one magnetic run in fifty ended in another state."}, "notes": ["The hull is built from a list of measured and predicted phases of these elements, in the same method. Most of those were relaxed by a learned potential and then loosely by DFT, which in a few left the potential's cell as it was.", "The energies of the metals with a U, and of O₂, F₂ and Cl₂, each have a shift that is fitted to measured formation enthalpies.", "A label such as Cu1 counts that element's sites, in the structure's order.", "The formation energy is relative to fcc Cu, Mn's fitted energy and O₂'s fitted energy.", "r²SCAN binds monovalent Cu in oxides too weakly against divalent Cu and the metal, by about 0.1 eV for each Cu atom in our test against measurement. So it makes Cu₂O unstable against CuO and Cu, though the real one is stable.", "Its gap is called direct or indirect in the zone of the magnetic cell, which is twice as large as the crystal's primitive cell and folds its bands.", "r²SCAN+U can choose the wrong magnetic order, or give one to a crystal that really has none."], "caution": "Some of these results are doubtful; see the notes after them.", "values": {"formation_energy_eV_per_atom": -1.052, "energy_above_hull_meV_per_atom": 200, "band_gap_eV": 0.74, "gap_is_direct": false, "least_direct_gap_eV": 0.79, "density_g_per_cm3": 4.76, "volume_Å3_per_atom": 11.51, "magnetic_order": "antiferromagnetic", "kind_of_order_is_decided_in_this_method": true, "net_moment_μB_per_formula_unit": 0.0, "dimensions_of_bonding": 3, "is_polar": false, "nearest_neighbours_Å": {"Mn–O": 1.65, "Cu–O": 1.89}, "neighbours": {"Cu1": "4 O (2 at 1.89 and 2 at 1.97 Å) [CuO₄ square]", "Cu2": "5 O (4 at 1.90 to 1.96 and 1 at 2.27 Å)", "Mn": "4 O (1 at 1.65, 1 at 1.69 and 2 at 1.74 Å) [MnO₄ tetrahedron, angles 104 to 116°]", "O1": "1 Mn at 1.65 Å and 1 Cu at 1.90 Å (Mn–O–Cu 124°)", "O2 and O4": "1 Mn at 1.74 Å and 2 Cu at 1.89 to 1.96 Å", "O3": "1 Mn at 1.69 Å and 2 Cu at 1.97 and 2.27 Å"}, "shortest_distances_of_other_pairs_Å": {"Cu–Cu": 2.97, "Cu–Mn": 3.03, "Mn–Mn": 3.53}, "lowest_mixture_of_other_formulas": [{"formula": "Cu3O4", "space_group": "P2_1/c", "share_of_atoms": 0.538, "formation_energy_eV_per_atom": -0.753, "structure_is_by_analogy": true}, {"formula": "MnO2", "space_group": "P4_2/mnm", "share_of_atoms": 0.462, "formation_energy_eV_per_atom": -1.836, "structure_is_from": "the Materials Project"}], "energy_above_that_mixture_meV_per_atom": 200}, "structure": {"cell": {"a": 5.045, "b": 5.377, "c": 6.392, "alpha": 68.91, "beta": 87.03, "gamma": 68.23}, "sites": [["Cu", "1a", 0, 0, 0], ["Cu", "2i", 0.2639, 0.21, 0.322], ["Mn", "2i", 0.3681, 0.3395, 0.7794], ["O", "2i", 0.1338, 0.6663, 0.6379], ["O", "2i", 0.2205, 0.2055, 0.0274], ["O", "2i", 0.3165, 0.6391, 0.1719], ["O", "2i", 0.3757, 0.1213, 0.6325]], "relaxed_in": "r²SCAN+U (U = 1.7 eV on Mn)", "before_relaxation": {"source": "a calculated one from the Open Quantum Materials Database", "space_group": "P-1", "cell": {"a": 4.926, "b": 5.272, "c": 6.316, "alpha": 70.23, "beta": 85.9, "gamma": 68.68}, "sites": [["Cu", "1a", 0, 0, 0], ["Cu", "2i", 0.2711, 0.2079, 0.3277], ["Mn", "2i", 0.363, 0.3548, 0.7776], ["O", "2i", 0.1452, 0.6909, 0.635], ["O", "2i", 0.2229, 0.2124, 0.0301], ["O", "2i", 0.3001, 0.639, 0.1795], ["O", "2i", 0.3567, 0.1195, 0.6398]]}}, "notes_on_the_results": {"notes": ["DFT reaches this structure both by itself and after a learned potential has taken the relaxation's first steps. No distortion of lower symmetry was looked for, except any that an order of spins or orbitals brings, so the crystal may be unstable against one.", "Through its 4 O, Cu1 shares corners with 4 Cu (Cu–O–Cu 116 to 123°) and 4 Mn. Through its 5 O, Cu2 shares an edge with 1 Cu, and corners with 2 Cu (Cu–O–Cu 116 to 123°) and 5 Mn. Through its 4 O, Mn shares corners with 7 Cu.", "Another structure of this formula, one built by analogy with a form of Cu₃V₂O₈, in space group P2_1/c, lies 1 meV per atom above the crystal, which counts as a tie, and its volume is about 6% smaller.", "Occupations of the d shells' natural orbitals, out of 1 for each spin, with U = 1.7 eV on Mn: Mn, majority 0.98, 0.97, 0.52, 0.51, 0.49 and minority 0.38, 0.37, 0.35, 0.26, 0.25.", "The electrons with a U may settle in several states, and this is the lowest that a search found in this cell.", "The crystal has moments on Cu, which has no U, and in our tests on such compounds the gap in r²SCAN+U was typically a third of HSE06's."]}, "run_times": {"relaxation_and_ground_state": ["The learned potential PET-OMat, first guess at the structure, which DFT may not use (13 atoms): 13 s on 4 vCPUs (AMD EPYC).", "r²SCAN+U single point, 3 runs (13 atoms): from 12 s (120 k-points, light settings) to 23 s (75 k-points, spin-polarised) on 4 vCPUs (AMD EPYC), summing to 57 s.", "r²SCAN+U single point, 77 runs (spin-polarised): from 8 s (13 atoms, 144 k-points, light settings) to 39 s (26 atoms, 160 k-points) on 16 vCPUs (AMD EPYC), summing to 26 min.", "r²SCAN+U search for the lowest filling of the orbitals, 3 runs (spin-polarised, light settings): from 32 s (26 atoms, 12 k-points) to 75 s (13 atoms, 18 k-points) on 4 vCPUs (AMD EPYC), summing to 2.4 min.", "r²SCAN+U single point, 6 runs (13 atoms, spin-polarised): from 44 s (75 k-points) to 62 s (64 k-points) on 4 vCPUs (AMD EPYC), summing to 5.4 min.", "r²SCAN+U single point, 5 runs (spin-polarised, light settings): from 20 s to 3.5 min (both of those: 26 atoms, 60 k-points) on 16 vCPUs (AMD EPYC), summing to 5.2 min.", "r²SCAN+U relaxation, 8 runs (spin-polarised): from 16 s (13 atoms, 120 k-points, 2 steps) to 58 s (26 atoms, 72 k-points, 7 steps) on 16 vCPUs (AMD EPYC), summing to 4.7 min.", "r²SCAN+U single point with band energies, 3 runs (26 atoms, 140 k-points, spin-polarised): from 31 s (bands at 30 k-points) to 86 s (bands at 271 k-points) on 16 vCPUs (AMD EPYC), summing to 2.6 min.", "Together these used 11 vCPU-hours."]}}